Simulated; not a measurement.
{"formula": "K2MnCr2Te6", "space_group": "C2/m", "property": "magnetic ground state among collinear orders", "method": {"name": "r²SCAN+rVV10", "program": "dft", "known_error": "On metals of V to Ni other than oxides and halides in our tests, it told rightly whether a magnet has a net moment or is an antiferromagnet in 82 of 96, made strong magnets' net moments 14% too large on average, and gave moments to 13 of 22 that have no magnetic order. Its competing phases and elements may have used any of our builds. Put on one zero, their energies agreed within 0.13 meV per atom in nine of ten, but about one magnetic run in fifty ended in another state."}, "notes": ["The moments are spins alone, and a site's is that within a sphere whose radius is about 0.4 of its atom's shortest bond.", "A label such as Te1 counts that element's sites, in the structure's order.", "The values with spin–orbit coupling rest on a further run, with no atom moved and the spins started along c. All the others leave it out.", "The polarisation is averaged over about 0.1 eV.", "In our tests, without rVV10, r²SCAN made most magnetic metals' net moments too large, a few by over half. A weak moment can be several times too large, and even a large one may not be real."], "caution": "Some of these results are doubtful; see the notes after them.", "values": {"magnetic_order": "ferromagnetic", "kind_of_order_is_decided_in_this_method": false, "net_moment_μB_per_formula_unit": 9.0, "magnetisation_T": 0.31, "site_moments_μB": {"Mn": 3.68, "Cr": 3.16, "Te1": -0.17, "Te2": -0.16}, "spin_polarisation_at_fermi_level_percent": 97, "whole_band_gap_of_the_insulating_spin_eV": 1.01, "with_spin_orbit": {"sizes_of_spin_moments_μB": {"Mn": 3.7, "Cr": 3.16, "Te": 0.15}, "net_spin_moment_μB_per_formula_unit": 9.12}, "without_it_on_the_same_k_points": {"sizes_of_spin_moments_μB": {"Mn": 3.69, "Cr": 3.16, "Te": 0.16}, "net_spin_moment_μB_per_formula_unit": 9.0}, "list_of_orders": [{"order": "parallel spins", "energy_meV_per_magnetic_atom": 0}, {"order": "spins opposed in none of the Cr–Cr pairs at 4.00 Å, none of the Cr–Mn pairs at 4.00 Å and all of the Cr–Cr pairs at 8.44 Å", "energy_meV_per_magnetic_atom": 1.8}, {"order": "spins opposed in 1/4 of the Cr–Cr pairs at 4.00 Å, half of the Cr–Mn pairs at 4.00 Å and 3/4 of the Cr–Cr pairs at 8.44 Å", "energy_meV_per_magnetic_atom": 28}, {"order": "spins opposed in all of the Cr–Cr pairs at 4.00 Å, all of the Cr–Mn pairs at 4.00 Å and all of the Cr–Cr pairs at 8.44 Å", "energy_meV_per_magnetic_atom": 45}, {"order": "Cr opposed to Mn (spins opposed in none of the Cr–Cr pairs at 4.00 Å, all of the Cr–Mn pairs at 4.00 Å and none of the Cr–Cr pairs at 8.44 Å)", "energy_meV_per_magnetic_atom": 61}]}, "structure": {"cell": {"a": 6.949, "b": 12.037, "c": 8.453, "beta": 105.94}, "sites": [["K", "4g", 0, 0.1667, 0], ["Mn", "2c", 0, 0, 0.5], ["Cr", "4h", 0, 0.3322, 0.5], ["Te", "4i", 0.2729, 0, 0.3185], ["Te", "8j", 0.2279, 0.1646, 0.6816]], "relaxed_in": "r²SCAN+rVV10", "starting_structure": "a calculated one from the Alexandria database"}, "ground_state": {"method": "r²SCAN+rVV10", "program": "dft", "energy_above_hull_meV_per_atom": 27}, "notes_on_the_results": {"notes": ["By their coarse meshes of k-points, the list's energies can be several meV off.", "The magnetic order is undecided, since the lowest states are too close to rank with confidence. One of them has opposed spins and no net moment, and the values are for another.", "This is the lowest state found from 13 collinear starts. The list's distances and energies, per Mn or Cr atom, are from rougher runs with fewer k-points, on the structure relaxed from parallel spins. With the full k-points, and relaxed only where that promised a gain, the best other state lies 1.0 meV per Mn or Cr atom higher. The list leaves out further states, from +37 up.", "It is a half-metal, with its gap in the minority spin.", "Spin–orbit coupling takes the ground state's density of states at the Fermi level from 0.21 to 0.27 per eV per atom."]}}